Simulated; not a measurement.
{"material": "amorphous SiO₂/largely crystalline HfO₂ with an oxide layer of 50% Sn and 50% Zr", "family": "dipole layers between amorphous silica and largely crystalline hafnia", "design": {"dopant": "Zr", "codopant": "Sn", "share": 50}, "added_cations_1e14_per_cm2": {"Sn": 3.63, "Zr": 3.63}, "method": "Learned potentials made this structure. NEP89 quenched the two films, and PET-MAD relaxed them, and then, with every mass set to 25 u, melted the middle of the stack at 5000 K, held it at 3200 K for 4.5 ps, cooled it to 1400 K in 9 ps and then to 100 K, and relaxed it. r²SCAN at 500 eV (PAW, Γ point, dipole correction) then relaxed it for up to 12 steps, towards 0.12 eV/Å. Atoms tagged 0 stayed where the potentials put them, and those tagged 2 moved as one body. The undoped stacks' and crystalline oxides' values were calculated beforehand in the DFT code, with the same PAW files. A threshold shift is the vacuum step of a blank, which is the same stack with a layer of HfO₂, less this stack's.", "check_against_measurements": "This method missed its check: for six elements, differences between mean shifts were 0.32 V off, where 0.25 was allowed and predicting no change gives 0.44. That supports a large change's direction, and not its size. The other quantities are unchecked. No measured shift was compared for Sn. No measured shift was compared for Zr.", "limits": "There is no silicon channel, gate metal or fixed charge, and the layer was put at the interface by hand. The potentials have no explicit long-range electrostatics. PET-MAD's energies favour large dipoles more than r²SCAN's do, so it probably exaggerates differences between layers. The slab's free faces can set its gap. The melt's height is fixed by an assumed volume for each oxide, which the added thickness mostly repeats.", "note": "This is one small glass. Its step scatters from glass to glass by 0.6 to 1.2 V, depending on the layer, so only the mean of many is a prediction. A state's shares are as the DFT code divides it among the atoms, and another division would give other shares.", "zero_of_the_shifts": "The blank only adds HfO₂ to HfO₂, which should shift nothing, yet its vacuum step lies 0.26 ± 0.05 V from that of the stack with no layer, for an unknown cause. So the zero of these shifts is unsure by about that much, and those from the blank were mostly more negative than the measured ones. This layer's mean shift is negative from the blank and positive from the stack with no layer, so the calculation doesn't show which way it moves a threshold.", "threshold_shift_of_all_cells_V": {"mean": -0.092, "standard_error": 0.066, "cells": 121, "mean_from_the_stack_with_no_layer": 0.193}, "r2SCAN": {"vacuum_step_hafnia_less_silica_eV": -0.96, "slab_gap_eV": 3.221, "highest_filled_state_shares": {"O": 0.95, "Si": 0.0, "Hf": 0.05, "Zr": 0.0, "Sn": 0.0}, "lowest_empty_state_shares": {"O": 0.61, "Si": 0.02, "Hf": 0.02, "Zr": 0.01, "Sn": 0.33}, "threshold_shift_V": -0.633, "largest_force_left_eV_per_angstrom": 0.027, "dopants": {"Sn": {"effective_coordination_number": 4.59, "oxygen_bond_angstrom": 1.997, "share_of_its_oxygens_on_Si": 0.25, "share_of_its_oxygens_on_Hf": 0.5}, "Zr": {"effective_coordination_number": 5.34, "oxygen_bond_angstrom": 2.088, "share_of_its_oxygens_on_Si": 0.11, "share_of_its_oxygens_on_Hf": 0.68}}, "Si_O_Si_bridges": 45, "oxygens_on_one_Si": 6, "O_O_bonds": 0}, "structure_from_the_learned_potentials": {"cell_angstrom": [10.5, 10.5, 29.0], "elements": "O O O Si O Si O Si O O O Si Si O Si O Si O O Si O O O Si Si O O O Si Si O Si O Si O Si O Si O Si O O Si O Si O O O O Si O O O O O O O O O O Si O Si O Si O O O O O Si O O O O O Hf O Hf Hf Hf Hf O O O O Hf O O Hf O O Hf O O Hf O O Hf O O O Hf O O O O Hf O Hf Hf O O O Hf O Hf O Hf O Hf O O Hf O O O O O O O O O O Hf Hf O Hf O Hf O O Hf O O O Zr O Zr O O O O O O Sn O O O Sn O Zr Zr Sn O O O Sn", "tags": "000101100101110000010110110111000110101010011011010010101100001101010001111121112211212122222212221121112121221222111212111222212112112122122112111111111111111111111111", "positions_angstrom": [[5.747, 2.725, 7.479], [1.735, 3.892, 5.511], [0.318, 4.396, 7.657], [6.301, 3.055, 8.942], [6.294, 5.914, 7.34], [4.924, 3.713, 11.416], [1.978, 4.185, 9.953], [0.259, 4.372, 6.03], [9.318, 0.576, 5.249], [7.508, 5.643, 12.83], [5.131, 6.697, 5.244], [9.486, 8.685, 11.104], [0.667, 4.8, 9.185], [0.859, 2.388, 11.532], [8.843, 1.992, 5.909], [10.344, 5.91, 5.627], [7.461, 5.685, 8.442], [9.013, 8.357, 5.889], [1.593, 8.544, 7.613], [6.638, 7.907, 10.435], [6.5, 4.325, 5.288], [5.498, 8.803, 9.707], [9.591, 9.968, 12.038], [5.953, 2.95, 5.89], [1.368, 7.978, 9.14], [6.052, 7.571, 11.924], [3.918, 0.04, 8.476], [9.963, 4.051, 10.076], [8.911, 6.395, 13.163], [4.127, 8.912, 8.854], [9.634, 3.344, 5.419], [9.035, 6.769, 6.091], [1.346, 0.962, 8.282], [2.052, 3.52, 11.448], [6.775, 0.371, 12.078], [6.416, 5.857, 5.71], [0.202, 8.7, 10.003], [2.049, 9.017, 6.13], [6.883, 1.805, 9.809], [10.226, 0.905, 8.312], [6.995, 6.471, 9.758], [4.352, 7.884, 7.582], [3.193, 3.701, 6.239], [0.939, 6.401, 9.182], [5.957, 6.207, 12.849], [0.735, 9.336, 5.273], [2.861, 8.326, 9.724], [4.97, 5.172, 12.07], [9.304, 1.963, 7.478], [7.133, 1.798, 11.419], [8.743, 6.346, 7.664], [9.842, 10.011, 7.586], [9.115, 4.758, 16.345], [4.4, 3.028, 5.326], [8.021, 8.735, 10.383], [3.531, 5.275, 6.72], [5.149, 3.776, 9.812], [3.538, 2.894, 11.628], [7.236, 1.981, 5.574], [2.794, 10.474, 6.238], [9.833, 9.723, 5.985], [7.792, 6.409, 5.136], [9.934, 2.553, 10.757], [8.672, 2.285, 11.79], [3.943, 6.858, 6.346], [9.799, 1.257, 9.807], [7.516, 4.09, 8.758], [9.509, 7.247, 11.923], [2.828, 7.73, 5.533], [3.059, 2.506, 7.361], [2.815, 0.906, 7.591], [7.237, 5.357, 18.082], [5.769, 0.318, 20.014], [1.387, 5.544, 15.71], [1.861, 4.526, 12.686], [0.544, 3.264, 18.203], [0.489, 5.651, 23.434], [2.252, 8.033, 20.246], [0.566, 1.875, 19.732], [7.238, 6.47, 19.795], [2.24, 8.316, 22.329], [7.488, 5.652, 23.434], [0.271, 5.953, 17.871], [10.042, 5.488, 13.906], [7.489, 6.904, 21.85], [5.684, 2.815, 19.986], [9.238, 8.315, 22.332], [5.417, 5.467, 19.774], [7.486, 4.18, 22.046], [5.735, 3.064, 22.336], [0.487, 9.43, 22.046], [9.236, 4.504, 23.861], [7.489, 0.4, 23.44], [7.486, 1.653, 21.858], [2.097, 0.465, 19.28], [0.488, 0.399, 23.44], [5.742, 9.752, 23.862], [2.238, 4.502, 23.864], [5.731, 3.982, 18.178], [2.3, 2.75, 20.337], [7.491, 9.433, 22.043], [5.598, 8.023, 20.234], [7.554, 1.454, 19.623], [3.047, 8.374, 15.768], [5.733, 1.696, 23.812], [4.344, 0.402, 17.898], [2.236, 6.944, 23.802], [0.555, 6.947, 19.677], [5.738, 6.947, 23.804], [3.987, 5.652, 23.432], [3.883, 1.936, 16.393], [3.984, 4.178, 22.044], [9.236, 9.751, 23.864], [9.239, 1.694, 23.812], [2.444, 9.568, 17.882], [3.997, 8.225, 18.22], [5.832, 9.353, 18.624], [2.235, 1.692, 23.815], [9.984, 6.387, 15.94], [5.735, 4.506, 23.858], [3.962, 1.584, 19.71], [7.487, 10.49, 18.094], [7.514, 8.108, 18.777], [2.236, 3.061, 22.339], [0.488, 6.903, 21.849], [3.988, 6.904, 21.849], [2.24, 9.75, 23.859], [9.552, 0.507, 19.408], [9.24, 6.945, 23.806], [9.16, 5.673, 19.832], [7.554, 2.865, 18.225], [0.488, 1.652, 21.857], [4.094, 5.624, 17.314], [0.698, 8.609, 18.215], [9.236, 3.064, 22.338], [3.877, 6.771, 19.716], [3.985, 1.653, 21.857], [5.741, 8.316, 22.33], [6.116, 8.299, 16.705], [3.99, 0.399, 23.44], [3.992, 9.432, 22.046], [9.236, 2.876, 20.196], [9.178, 9.233, 18.5], [0.488, 4.179, 22.047], [8.416, 0.091, 14.893], [6.106, 2.844, 12.104], [9.855, 0.593, 13.678], [5.343, 6.384, 14.339], [4.607, 7.156, 16.041], [9.138, 8.249, 16.67], [3.637, 3.032, 18.22], [3.5, 9.612, 12.797], [0.739, 9.839, 14.191], [0.053, 2.374, 14.246], [2.226, 0.358, 16.366], [1.059, 4.019, 14.409], [5.476, 3.034, 16.43], [9.537, 8.246, 20.22], [8.616, 7.36, 14.458], [2.62, 9.94, 14.574], [2.452, 3.275, 15.823], [9.111, 4.29, 18.323], [2.068, 4.603, 17.544], [7.641, 8.874, 15.441], [6.041, 8.969, 14.298], [2.253, 5.583, 19.392], [4.249, 0.847, 14.651], [5.276, 10.336, 13.201]]}, "structure_after_r2SCAN": {"cell_angstrom": [10.5, 10.5, 29.0], "elements": "O O O Si O Si O Si O O O Si Si O Si O Si O O Si O O O Si Si O O O Si Si O Si O Si O Si O Si O Si O O Si O Si O O O O Si O O O O O O O O O O Si O Si O Si O O O O O Si O O O O O Hf O Hf Hf Hf Hf O O O O Hf O O Hf O O Hf O O Hf O O Hf O O O Hf O O O O Hf O Hf Hf O O O Hf O Hf O Hf O Hf O O Hf O O O O O O O O O O Hf Hf O Hf O Hf O O Hf O O O Zr O Zr O O O O O O Sn O O O Sn O Zr Zr Sn O O O Sn", "tags": "000101100101110000010110110111000110101010011011010010101100001101010001111121112211212122222212221121112121221222111212111222212112112122122112111111111111111111111111", "positions_angstrom": [[5.747, 2.725, 7.479], [1.735, 3.892, 5.511], [0.318, 4.396, 7.657], [6.293, 3.07, 8.946], [6.294, 5.914, 7.34], [4.989, 3.804, 11.447], [2.01, 4.214, 9.92], [0.259, 4.372, 6.03], [9.318, 0.576, 5.249], [7.62, 5.802, 12.934], [5.131, 6.697, 5.244], [9.542, 8.824, 11.114], [0.694, 4.838, 9.17], [0.91, 2.444, 11.518], [8.843, 1.992, 5.909], [10.344, 5.91, 5.627], [7.461, 5.685, 8.442], [9.013, 8.357, 5.889], [1.593, 8.544, 7.613], [6.717, 7.983, 10.408], [6.5, 4.325, 5.288], [5.55, 8.827, 9.659], [9.699, 10.103, 12.05], [5.953, 2.95, 5.89], [1.391, 8.012, 9.152], [6.154, 7.677, 11.906], [3.918, 0.04, 8.476], [9.992, 4.104, 10.066], [9.014, 6.589, 13.221], [4.155, 8.918, 8.849], [9.634, 3.344, 5.419], [9.035, 6.769, 6.091], [1.346, 0.962, 8.282], [2.092, 3.61, 11.444], [6.864, 0.429, 12.062], [6.416, 5.857, 5.71], [0.251, 8.781, 10.001], [2.049, 9.017, 6.13], [6.901, 1.835, 9.811], [10.226, 0.905, 8.312], [7.058, 6.527, 9.747], [4.352, 7.884, 7.582], [3.193, 3.701, 6.239], [0.94, 6.439, 9.18], [6.063, 6.343, 12.867], [0.735, 9.336, 5.273], [2.894, 8.333, 9.726], [5.11, 5.263, 12.091], [9.304, 1.963, 7.478], [7.192, 1.858, 11.412], [8.743, 6.346, 7.664], [9.842, 10.011, 7.586], [9.46, 5.105, 16.352], [4.4, 3.028, 5.326], [8.084, 8.846, 10.364], [3.531, 5.275, 6.72], [5.17, 3.819, 9.831], [3.586, 3.016, 11.676], [7.236, 1.981, 5.574], [2.794, 10.474, 6.238], [9.833, 9.723, 5.985], [7.792, 6.409, 5.136], [9.988, 2.609, 10.731], [8.734, 2.359, 11.778], [3.943, 6.858, 6.346], [9.825, 1.303, 9.803], [7.516, 4.09, 8.758], [9.55, 7.399, 11.932], [2.828, 7.73, 5.533], [3.059, 2.506, 7.361], [2.815, 0.906, 7.591], [7.615, 5.836, 18.072], [6.116, 0.823, 19.991], [1.646, 5.911, 15.637], [1.879, 4.672, 12.617], [0.912, 3.748, 18.192], [0.847, 6.18, 23.403], [2.597, 8.566, 20.201], [0.93, 2.361, 19.715], [7.586, 6.972, 19.771], [2.598, 8.845, 22.298], [7.846, 6.181, 23.403], [0.586, 6.428, 17.835], [10.218, 5.757, 13.92], [7.847, 7.434, 21.819], [6.021, 3.329, 19.932], [9.596, 8.844, 22.301], [5.755, 5.976, 19.703], [7.844, 4.71, 22.015], [6.093, 3.594, 22.305], [0.845, 9.96, 22.015], [9.595, 5.033, 23.83], [7.848, 0.929, 23.409], [7.844, 2.183, 21.827], [2.45, 0.957, 19.303], [0.846, 0.928, 23.409], [6.101, 10.282, 23.83], [2.596, 5.031, 23.833], [6.088, 4.465, 18.121], [2.655, 3.273, 20.303], [7.849, 9.962, 22.012], [5.947, 8.526, 20.21], [7.906, 1.942, 19.589], [3.287, 8.806, 15.801], [6.091, 2.226, 23.782], [4.664, 0.88, 17.881], [2.594, 7.474, 23.771], [0.892, 7.449, 19.642], [6.096, 7.476, 23.773], [4.345, 6.181, 23.401], [4.202, 2.38, 16.367], [4.343, 4.708, 22.013], [9.594, 10.28, 23.833], [9.598, 2.224, 23.782], [2.776, 10.023, 17.936], [4.342, 8.699, 18.203], [6.169, 9.848, 18.607], [2.594, 2.221, 23.784], [10.266, 6.76, 15.922], [6.094, 5.035, 23.827], [4.301, 2.099, 19.688], [7.818, 10.979, 18.065], [7.873, 8.611, 18.769], [2.594, 3.591, 22.308], [0.846, 7.433, 21.818], [4.346, 7.434, 21.818], [2.599, 10.279, 23.828], [9.904, 1.016, 19.336], [9.598, 7.474, 23.775], [9.515, 6.184, 19.832], [7.897, 3.342, 18.199], [0.846, 2.181, 21.826], [4.4, 6.078, 17.221], [1.024, 9.08, 18.182], [9.594, 3.593, 22.307], [4.22, 7.277, 19.713], [4.343, 2.182, 21.826], [6.099, 8.845, 22.299], [6.432, 8.696, 16.739], [4.348, 0.928, 23.408], [4.351, 9.961, 22.015], [9.593, 3.383, 20.16], [9.52, 9.727, 18.446], [0.846, 4.708, 22.016], [8.518, 0.421, 14.765], [6.169, 2.903, 12.105], [10.003, 0.906, 13.599], [5.427, 6.609, 14.322], [4.888, 7.623, 15.978], [9.456, 8.683, 16.614], [3.951, 3.512, 18.163], [3.605, 9.913, 12.886], [0.882, 10.207, 14.235], [0.24, 2.655, 14.251], [2.469, 0.804, 16.412], [1.222, 4.319, 14.444], [5.797, 3.466, 16.398], [9.896, 8.776, 20.182], [8.763, 7.603, 14.491], [2.755, 10.359, 14.649], [2.722, 3.662, 15.768], [9.472, 4.755, 18.355], [2.416, 5.073, 17.499], [7.894, 9.19, 15.422], [6.2, 9.136, 14.346], [2.597, 6.114, 19.328], [4.509, 1.177, 14.673], [5.412, 10.522, 13.279]]}, "run_times": ["melt and quench of 2 cells with the learned potential PET-MAD, 64 runs (168 atoms): 2,034 to 7,077 s each on 4 vCPUs (AMD EPYC, Intel Xeon).", "r²SCAN relaxation, 127 runs (168 atoms): 129 to 1,223 s each on 16 vCPUs (AMD EPYC, Intel Xeon).", "HSE06 single point, 4 runs (168 atoms): 592 to 696 s each on 16 vCPUs (AMD EPYC, Intel Xeon)."]}